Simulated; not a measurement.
{"formula": "KNOF2", "space_group": "Pnma", "property": "relaxed structure and formation energy", "method": {"name": "r²SCAN", "program": "dft", "known_error": "On oxides and halides in our tests, it missed measured formation enthalpies by 0.07 eV per atom and volumes by 1% on average. Its competing phases and elements may have used one too. Put on one zero, their energies agreed within 0.13 meV per atom in nine of ten, but about one magnetic run in fifty ended in another state."}, "notes": ["The hull is built from a list of measured and predicted phases of these elements, in the same method. Most of those were relaxed by a learned potential and then loosely by DFT, which in a few left the potential's cell as it was.", "The formation energy is relative to bcc K, N₂ molecules, O₂ molecules and F₂ molecules.", "Our list of phases has no other structure of this formula, so none was compared.", "The gap in r²SCAN is typically 20 to 30% too narrow, by our tests."], "caution": "Some of these results are doubtful; see the notes after them.", "values": {"formation_energy_eV_per_atom": -1.458, "energy_above_hull_meV_per_atom": 0, "cohesive_energy_eV_per_atom": 3.51, "band_gap_eV": 3.77, "gap_is_direct": false, "least_direct_gap_eV": 3.8, "density_g_per_cm3": 2.27, "volume_Å3_per_atom": 15.69, "magnetic_order": "none", "dimensions_of_bonding": 3, "is_polar": false, "nearest_neighbours_Å": {"N–O": 1.11, "N–F": 1.95, "K–F": 2.64}, "neighbours": {"K": "6 F (2 at 2.64, 2 at 2.65 and 2 at 2.67 Å), 1 N at 3.04 Å and 2 O at 3.24 and 3.29 Å [2 more N at 3.50 Å]", "N": "1 O at 1.11 Å, 2 F at 1.95 Å and 1 K at 3.04 Å", "O": "1 N at 1.11 Å and 2 K at 3.24 and 3.29 Å", "F": "1 N at 1.95 Å and 3 K (1 at 2.64, 1 at 2.65 and 1 at 2.67 Å)"}, "shortest_distances_of_other_pairs_Å": {"K–K": 3.91}, "lowest_mixture_of_other_formulas": [{"formula": "NOF", "space_group": "P2_12_12_1", "share_of_atoms": 0.6, "formation_energy_eV_per_atom": -0.456, "structure_is_from": "the Materials Project"}, {"formula": "KF", "space_group": "Fm-3m", "share_of_atoms": 0.4, "formation_energy_eV_per_atom": -2.929, "structure_is_from": "the Materials Project"}], "energy_above_that_mixture_meV_per_atom": -13}, "structure": {"cell": {"a": 6.838, "b": 6.279, "c": 7.309}, "sites": [["K", "4c", 0.1152, 0.25, 0.1172], ["N", "4c", 0.0191, 0.25, 0.7117], ["O", "4c", 0.0485, 0.25, 0.5628], ["F", "8d", 0.1739, 0.0186, 0.8156]], "relaxed_in": "r²SCAN", "before_relaxation": {"source": "a calculated one from the Materials Project", "space_group": "Pnma", "cell": {"a": 6.941, "b": 6.312, "c": 8.064}, "sites": [["K", "4c", 0.1333, 0.25, 0.1164], ["N", "4c", 0.0546, 0.25, 0.7132], ["O", "4c", 0.1223, 0.25, 0.5842], ["F", "8d", 0.1671, 0.0164, 0.8335]]}}, "notes_on_the_results": {"notes": ["DFT reaches this structure both by itself and after a learned potential has taken the relaxation's first steps. No distortion of lower symmetry was looked for, except any that an order of spins or orbitals brings, so the crystal may be unstable against one.", "The crystal's relaxation moved far from the starting structure.", "No moments survive from a start with parallel spins.", "The band gap is indirect, from a point near k = (0, 0.4, 0) to Γ. The least direct gap lies at Γ. Here k is in the reciprocal axes of the conventional cell."]}, "run_times": {"relaxation_and_ground_state": ["r²SCAN single point, 3 runs (20 atoms): from 12 s (36 k-points, spin-polarised) to 21 s (128 k-points) on 4 vCPUs (AMD EPYC), summing to 45 s.", "r²SCAN relaxation (20 atoms, 36 k-points, 8 steps): 12 s on 16 vCPUs (AMD EPYC).", "r²SCAN relaxation, 2 runs (20 atoms, 24 k-points): 12 s (2 steps) and 22 s (9 steps) on 4 vCPUs (AMD EPYC).", "r²SCAN single point with band energies (20 atoms, 36 k-points, bands at 56 k-points): 7 s on 16 vCPUs (AMD EPYC).", "r²SCAN single point with band energies (20 atoms, 36 k-points, bands at 18 k-points): 12 s on 4 vCPUs (AMD EPYC).", "Together these used 11 vCPU-minutes."]}}